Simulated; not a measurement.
{"material": "amorphous B₀.₉P₀.₁O₁.₆ on Ge₇Sn", "family": "amorphous insulators on silicon, germanium and other cubic channels", "design": {"channel": "Ge7Sn", "host": "B", "guest": "P", "share": 0.1, "nitrogen": 0}, "what": "one periodic stack of amorphous B₀.₉P₀.₁O₁.₆ and Ge₇Sn(001), with two interfaces", "formula": "Sn12B56Ge76O115P6", "method": "A stack is periodic, with two abrupt interfaces on Ge₇Sn(001), and has no native oxide, interlayer, hydrogen or fixed charge. The insulator has just enough extra anions to take the electrons of the faces' cut bonds. The channel is an unstrained, ordered cell of eight atoms, and not a random alloy. The insulator was melted and quenched between the faces by the learned potential PET-MAD, with every mass set to 25 u, under restraints that keep the channel whole, its back bonds free of anions, the anions apart and the film unpolarised. Then r²SCAN relaxed it for up to about eight steps at one k-point, with the channel's inner planes held, and lined up the two sides by the potentials at their atoms. The insulator's edges are medians over 5 cells of the glass alone, which PET-MAD quenched and r²SCAN relaxed. They are from PBE0 with 1/ε∞ of exact exchange, in one snapshot of PET-MAD's zero-point and 300 K vibrations. The channel's edges are HSE06's at r²SCAN's lattice, with the valence edge raised as spin–orbit coupling raises r²SCAN's. The code is our DFT code, but for the channel's lattice and spin–orbit shift and the glass's ε∞, which are VASP's.", "check_against_measurements": {"summary": "This method failed its check, against internal photoemission from one group on 12 channels and photoemission from seven groups on silicon. Between channels, a change in the insulator's conduction edge over the channel's valence edge was 0.68 eV off (root mean square), where 0.5 was allowed and predicting no change gives 0.70. A change of insulator was 0.69 eV off for electrons, against 0.64, and 0.87 for holes, against 0.92. Without silica, both were about twice as far off as predicting no change. Against internal photoemission, the conduction edges of insulators other than silica lay 0.5 eV too low on silicon, on average, and 0.5 eV too high on germanium. Barriers for holes were 0.7 eV too high on average, and Al₂O₃'s and HfO₂'s on silicon 0.9 to 2.3 eV too high. Nine of the alloy channels weren't compared, SiGe among them. The channel's gap, which the barrier for electrons subtracts, is unchecked, as are the density, the permittivity and the bonds.", "properties": {}}, "caveats": ["The potential feels no long-range field, and it sets where the ions near the interface end up, and so the interface's dipole. Melting eight pairs again in r²SCAN moved their mean barriers by up to 0.7 eV, and the standard errors leave that out.", "A stack has a gap if r²SCAN gives it over 0.3 eV at its one k-point. The others are averaged in, and the mean is unsound if they are the majority.", "By our own rule, a cell is partly crystallised if its cations' strongest Bragg peak is over half a perfect crystal's. Glassy ones have 0.15 to 0.4 of it, and some lie between.", "The hybrid's gaps of these glasses can miss those of real films by about 2 eV either way. Silica's is 9.9 eV against a measured 8.9 (Afanas'ev and Stesmans, 2000)."], "caution": "Some of these results are doubtful; see the notes after them.", "this_stack": {"electron_barrier_ev": 5.358, "hole_barrier_ev": 5.134, "r2scan_gap_at_one_k_point_ev": 0.054}, "mean_of_all_stacks": {"electron_barrier_ev": 4.741, "hole_barrier_ev": 5.752, "percent_with_a_gap": 70.0}, "partly_crystallised": false, "strongest_bragg_peak_of_the_cations": 0.124, "mean_atom_of_the_channel_faces": {"bonds_to_insulator_anions": 2.125, "bonds_to_insulator_cations": 0.0, "bonds_along_the_face": 0.0, "share_with_under_four_bonds": 0.062}, "largest_force_left_ev_angstrom": 0.355, "quench_ps": 13.8, "structure_from_learned_potential": {"lattice_angstrom": [[11.592, 0.0, 0.0], [0.0, 11.592, 0.0], [0.0, 0.0, 35.922]], "sites_fractional": [["Ge", 0.9851, 0.9817, 0.4073], ["Ge", 0.267, 0.2818, 0.3992], ["Ge", 0.9965, 0.4448, 0.4026], ["Ge", 0.2341, 0.7378, 0.3996], ["Ge", 0.5242, 0.0018, 0.4081], ["Ge", 0.6892, 0.2348, 0.4134], ["Ge", 0.491, 0.4837, 0.3998], ["Ge", 0.7807, 0.7796, 0.4049], ["Ge", 0.129, 0.3695, 0.3567], ["Sn", 0.3737, 0.1134, 0.3665], ["Ge", 0.1148, 0.876, 0.3635], ["Sn", 0.3786, 0.6254, 0.3592], ["Ge", 0.6143, 0.3642, 0.3614], ["Sn", 0.8822, 0.1667, 0.3794], ["Ge", 0.6411, 0.8811, 0.3639], ["Sn", 0.8814, 0.6124, 0.3683], ["Ge", 0.9992, 0.2482, 0.322], ["Ge", 0.2418, 0.9932, 0.3234], ["Ge", 0.9998, 0.7463, 0.3233], ["Ge", 0.247, 0.4975, 0.3198], ["Ge", 0.4963, 0.2434, 0.3217], ["Ge", 0.7621, 0.0166, 0.3266], ["Ge", 0.5121, 0.7623, 0.3231], ["Ge", 0.7449, 0.4932, 0.3246], ["Ge", 0.125, 0.125, 0.2837], ["Ge", 0.375, 0.375, 0.2837], ["Ge", 0.125, 0.625, 0.2837], ["Ge", 0.375, 0.875, 0.2837], ["Ge", 0.625, 0.125, 0.2837], ["Ge", 0.875, 0.375, 0.2837], ["Ge", 0.625, 0.625, 0.2837], ["Ge", 0.875, 0.875, 0.2837], ["Ge", 0.0041, 0.9959, 0.2447], ["Ge", 0.2459, 0.2541, 0.2447], ["Ge", 0.0041, 0.4959, 0.2447], ["Ge", 0.2459, 0.7541, 0.2447], ["Ge", 0.5041, 0.9959, 0.2447], ["Ge", 0.7459, 0.2541, 0.2447], ["Ge", 0.5041, 0.4959, 0.2447], ["Ge", 0.7459, 0.7541, 0.2447], ["Ge", 0.125, 0.375, 0.203], ["Sn", 0.375, 0.125, 0.203], ["Ge", 0.125, 0.875, 0.203], ["Sn", 0.375, 0.625, 0.203], ["Ge", 0.625, 0.375, 0.203], ["Sn", 0.875, 0.125, 0.203], ["Ge", 0.625, 0.875, 0.203], ["Sn", 0.875, 0.625, 0.203], ["Ge", 0.0041, 0.2541, 0.1613], ["Ge", 0.2459, 0.9959, 0.1613], ["Ge", 0.0041, 0.7541, 0.1613], ["Ge", 0.2459, 0.4959, 0.1613], ["Ge", 0.5041, 0.2541, 0.1613], ["Ge", 0.7459, 0.9959, 0.1613], ["Ge", 0.5041, 0.7541, 0.1613], ["Ge", 0.7459, 0.4959, 0.1613], ["Ge", 0.125, 0.125, 0.1223], ["Ge", 0.375, 0.375, 0.1223], ["Ge", 0.125, 0.625, 0.1223], ["Ge", 0.375, 0.875, 0.1223], ["Ge", 0.625, 0.125, 0.1223], ["Ge", 0.875, 0.375, 0.1223], ["Ge", 0.625, 0.625, 0.1223], ["Ge", 0.875, 0.875, 0.1223], ["Ge", 0.9918, 0.003, 0.0806], ["Ge", 0.2586, 0.2495, 0.0819], ["Ge", 0.0031, 0.4913, 0.0811], ["Ge", 0.2472, 0.755, 0.0831], ["Ge", 0.5101, 0.986, 0.0843], ["Ge", 0.7571, 0.2511, 0.0823], ["Ge", 0.4941, 0.5067, 0.0849], ["Ge", 0.7561, 0.7481, 0.0803], ["Ge", 0.1346, 0.3666, 0.0413], ["Sn", 0.3915, 0.1117, 0.0393], ["Ge", 0.1129, 0.8687, 0.0443], ["Sn", 0.3628, 0.6205, 0.0375], ["Ge", 0.6419, 0.4015, 0.052], ["Sn", 0.8764, 0.1344, 0.0301], ["Ge", 0.6254, 0.8685, 0.0402], ["Sn", 0.8728, 0.609, 0.0339], ["Ge", 0.0588, 0.2258, 0.9916], ["Ge", 0.2277, 0.9965, 0.0043], ["Ge", 0.0631, 0.7003, 0.0019], ["Ge", 0.1991, 0.5108, 0.993], ["Ge", 0.5467, 0.3041, 0.002], ["Ge", 0.6829, 0.0428, 0.0002], ["Ge", 0.521, 0.729, 0.9978], ["Ge", 0.702, 0.5016, 0.9864], ["O", 0.8502, 0.4471, 0.5947], ["B", 0.6163, 0.4248, 0.6908], ["B", 0.3732, 0.3698, 0.9549], ["B", 0.8585, 0.5176, 0.8552], ["O", 0.524, 0.5972, 0.5303], ["O", 0.6781, 0.0327, 0.9522], ["O", 0.6855, 0.5169, 0.778], ["B", 0.2889, 0.5703, 0.683], ["O", 0.8255, 0.1476, 0.8052], ["O", 0.1096, 0.4372, 0.903], ["B", 0.5856, 0.435, 0.5919], ["B", 0.1067, 0.1632, 0.6556], ["O", 0.2185, 0.1762, 0.6437], ["B", 0.093, 0.0366, 0.4824], ["O", 0.4437, 0.061, 0.5187], ["O", 0.3493, 0.778, 0.4328], ["O", 0.3779, 0.2709, 0.6195], ["O", 0.0306, 0.7634, 0.956], ["O", 0.3938, 0.2121, 0.5571], ["O", 0.6827, 0.5314, 0.4699], ["B", 0.6494, 0.6282, 0.7835], ["B", 0.6369, 0.0487, 0.5874], ["O", 0.3451, 0.5553, 0.8155], ["O", 0.0439, 0.0171, 0.5758], ["O", 0.7013, 0.0209, 0.6865], ["O", 0.9079, 0.3234, 0.4091], ["O", 0.4276, 0.3341, 0.9243], ["O", 0.3918, 0.8921, 0.5506], ["B", 0.1676, 0.7571, 0.8541], ["O", 0.0433, 0.0784, 0.6387], ["B", 0.7188, 0.589, 0.6736], ["O", 0.6619, 0.5261, 0.592], ["B", 0.7184, 0.7573, 0.5575], ["B", 0.306, 0.2523, 0.6499], ["O", 0.5838, 0.6528, 0.8146], ["B", 0.4626, 0.9464, 0.847], ["O", 0.9214, 0.9522, 0.9565], ["B", 0.7993, 0.2551, 0.8204], ["B", 0.974, 0.8604, 0.9547], ["B", 0.7143, 0.132, 0.6771], ["O", 0.6592, 0.7304, 0.8773], ["B", 0.7216, 0.7381, 0.7256], ["O", 0.6693, 0.7131, 0.7588], ["O", 0.1953, 0.8362, 0.8816], ["B", 0.5003, 0.1352, 0.8756], ["O", 0.9175, 0.3482, 0.7114], ["B", 0.7254, 0.8816, 0.6177], ["O", 0.4758, 0.9364, 0.4531], ["O", 0.2482, 0.541, 0.6476], ["O", 0.6249, 0.1656, 0.5871], ["O", 0.5713, 0.4001, 0.5119], ["P", 0.6098, 0.4171, 0.4722], ["O", 0.3698, 0.5006, 0.6987], ["O", 0.0631, 0.7015, 0.8564], ["O", 0.6139, 0.3482, 0.6162], ["O", 0.2998, 0.8715, 0.4918], ["O", 0.7229, 0.3849, 0.6999], ["O", 0.4543, 0.4376, 0.8644], ["B", 0.2365, 0.6299, 0.8048], ["O", 0.5183, 0.3611, 0.6957], ["B", 0.6266, 0.232, 0.6188], ["O", 0.737, 0.8521, 0.7188], ["B", 0.1916, 0.5938, 0.62], ["O", 0.7037, 0.7965, 0.5925], ["O", 0.3455, 0.9424, 0.8517], ["O", 0.0383, 0.3979, 0.5759], ["O", 0.7439, 0.1445, 0.9005], ["O", 0.5446, 0.1164, 0.9111], ["O", 0.8029, 0.3303, 0.9197], ["O", 0.2883, 0.4532, 0.9556], ["O", 0.0948, 0.887, 0.6249], ["P", 0.3829, 0.5445, 0.8559], ["B", 0.1523, 0.5554, 0.4483], ["P", 0.5643, 0.7248, 0.8509], ["B", 0.219, 0.4354, 0.889], ["O", 0.4523, 0.6569, 0.8679], ["O", 0.7315, 0.7153, 0.4473], ["O", 0.1801, 0.1102, 0.4936], ["O", 0.518, 0.8435, 0.8369], ["O", 0.0564, 0.2891, 0.9463], ["B", 0.8112, 0.3085, 0.7015], ["B", 0.2466, 0.19, 0.4749], ["B", 0.2924, 0.8908, 0.5305], ["O", 0.2466, 0.55, 0.4717], ["O", 0.6126, 0.5343, 0.6762], ["B", 0.0177, 0.2854, 0.7109], ["O", 0.2271, 0.1186, 0.7355], ["O", 0.2035, 0.5406, 0.5844], ["O", 0.5222, 0.0457, 0.8502], ["O", 0.5022, 0.4308, 0.4477], ["O", 0.073, 0.0162, 0.4459], ["B", 0.0625, 0.9949, 0.6132], ["B", 0.789, 0.2497, 0.8924], ["O", 0.0676, 0.4849, 0.9661], ["O", 0.9722, 0.7787, 0.5867], ["O", 0.9757, 0.5863, 0.5662], ["O", 0.6281, 0.3764, 0.9679], ["O", 0.489, 0.4356, 0.5707], ["B", 0.9487, 0.4801, 0.579], ["O", 0.2565, 0.6677, 0.7003], ["O", 0.3453, 0.4105, 0.4004], ["B", 0.0886, 0.9686, 0.5448], ["B", 0.2693, 0.4894, 0.5035], ["B", 0.376, 0.8647, 0.9495], ["B", 0.342, 0.2729, 0.5839], ["O", 0.4789, 0.7467, 0.4876], ["O", 0.0731, 0.4692, 0.4456], ["O", 0.8748, 0.5061, 0.8923], ["P", 0.1641, 0.1863, 0.7634], ["O", 0.1384, 0.6503, 0.4254], ["O", 0.4004, 0.3217, 0.99], ["O", 0.6856, 0.3165, 0.4579], ["B", 0.0494, 0.6047, 0.8344], ["O", 0.0363, 0.9819, 0.5107], ["O", 0.2748, 0.3381, 0.8805], ["O", 0.0792, 0.2804, 0.7435], ["O", 0.9765, 0.0607, 0.7632], ["B", 0.0655, 0.7831, 0.6107], ["O", 0.5497, 0.1449, 0.0068], ["B", 0.7307, 0.9087, 0.6858], ["P", 0.1637, 0.4294, 0.5651], ["O", 0.4432, 0.23, 0.8659], ["O", 0.7556, 0.3354, 0.7968], ["O", 0.1501, 0.106, 0.9803], ["B", 0.4058, 0.3909, 0.6915], ["B", 0.4843, 0.4809, 0.5335], ["O", 0.2733, 0.5442, 0.8816], ["O", 0.8108, 0.5086, 0.9527], ["O", 0.7527, 0.4923, 0.8399], ["B", 0.4684, 0.9824, 0.5465], ["O", 0.2426, 0.6471, 0.7653], ["O", 0.9433, 0.5519, 0.832], ["B", 0.6555, 0.0992, 0.9214], ["B", 0.7636, 0.5145, 0.6108], ["O", 0.6349, 0.7685, 0.5303], ["O", 0.759, 0.6578, 0.7006], ["O", 0.8209, 0.7048, 0.5481], ["O", 0.8214, 0.2749, 0.8566], ["O", 0.8001, 0.1935, 0.694], ["O", 0.6112, 0.5965, 0.4104], ["B", 0.9019, 0.1031, 0.7831], ["O", 0.3699, 0.4658, 0.5184], ["O", 0.7538, 0.851, 0.6528], ["O", 0.721, 0.9964, 0.6076], ["B", 0.8257, 0.4468, 0.9205], ["O", 0.2972, 0.8913, 0.9767], ["O", 0.3634, 0.9016, 0.9141], ["O", 0.7888, 0.5691, 0.643], ["B", 0.3987, 0.33, 0.8847], ["O", 0.2437, 0.7344, 0.8264], ["O", 0.6184, 0.6272, 0.9785], ["O", 0.2088, 0.2383, 0.4428], ["O", 0.5117, 0.8195, 0.6822], ["O", 0.1347, 0.5632, 0.8129], ["B", 0.0783, 0.4036, 0.9381], ["O", 0.2333, 0.324, 0.5759], ["O", 0.6406, 0.1838, 0.6526], ["O", 0.391, 0.7655, 0.7384], ["B", 0.2982, 0.8923, 0.8824], ["B", 0.5481, 0.7009, 0.5181], ["O", 0.4722, 0.8006, 0.9572], ["O", 0.3485, 0.2206, 0.4915], ["B", 0.452, 0.7945, 0.7091], ["P", 0.4041, 0.8337, 0.4668], ["O", 0.8774, 0.8848, 0.4234], ["O", 0.1281, 0.6898, 0.6223], ["O", 0.3249, 0.3092, 0.6819], ["B", 0.3943, 0.167, 0.5223], ["O", 0.1897, 0.9047, 0.5472], ["B", 0.9202, 0.6912, 0.5677], ["O", 0.5993, 0.1187, 0.4284], ["O", 0.0538, 0.2391, 0.6782], ["B", 0.2945, 0.692, 0.7366], ["B", 0.7313, 0.4492, 0.8055], ["O", 0.1676, 0.4514, 0.5229], ["B", 0.672, 0.6151, 0.4417], ["O", 0.5631, 0.9806, 0.5676]]}, "structure_after_r2scan": {"lattice_angstrom": [[11.592, 0.0, 0.0], [0.0, 11.592, 0.0], [0.0, 0.0, 35.922]], "sites_fractional": [["Ge", 0.9905, 0.9824, 0.4102], ["Ge", 0.263, 0.2854, 0.3978], ["Ge", 0.9969, 0.4494, 0.4022], ["Ge", 0.2318, 0.7493, 0.3983], ["Ge", 0.5274, 0.0085, 0.4073], ["Ge", 0.6962, 0.24, 0.4139], ["Ge", 0.4913, 0.4828, 0.4], ["Ge", 0.7822, 0.7838, 0.4055], ["Ge", 0.1278, 0.3748, 0.3554], ["Sn", 0.3716, 0.1156, 0.3669], ["Ge", 0.1114, 0.8812, 0.3626], ["Sn", 0.3801, 0.6306, 0.3616], ["Ge", 0.6172, 0.3648, 0.3622], ["Sn", 0.8893, 0.1684, 0.3819], ["Ge", 0.643, 0.8852, 0.364], ["Sn", 0.8806, 0.6159, 0.3687], ["Ge", 0.9993, 0.2484, 0.322], ["Ge", 0.2427, 0.9943, 0.3227], ["Ge", 0.9997, 0.7467, 0.3229], ["Ge", 0.2508, 0.5027, 0.3202], ["Ge", 0.4983, 0.2449, 0.3222], ["Ge", 0.765, 0.0198, 0.3268], ["Ge", 0.5126, 0.7637, 0.3233], ["Ge", 0.7453, 0.4935, 0.3245], ["Ge", 0.125, 0.125, 0.2837], ["Ge", 0.375, 0.375, 0.2837], ["Ge", 0.125, 0.625, 0.2837], ["Ge", 0.375, 0.875, 0.2837], ["Ge", 0.625, 0.125, 0.2837], ["Ge", 0.875, 0.375, 0.2837], ["Ge", 0.625, 0.625, 0.2837], ["Ge", 0.875, 0.875, 0.2837], ["Ge", 0.0041, 0.9959, 0.2447], ["Ge", 0.2459, 0.2541, 0.2447], ["Ge", 0.0041, 0.4959, 0.2447], ["Ge", 0.2459, 0.7541, 0.2447], ["Ge", 0.5041, 0.9959, 0.2447], ["Ge", 0.7459, 0.2541, 0.2447], ["Ge", 0.5041, 0.4959, 0.2447], ["Ge", 0.7459, 0.7541, 0.2447], ["Ge", 0.125, 0.375, 0.203], ["Sn", 0.375, 0.125, 0.203], ["Ge", 0.125, 0.875, 0.203], ["Sn", 0.375, 0.625, 0.203], ["Ge", 0.625, 0.375, 0.203], ["Sn", 0.875, 0.125, 0.203], ["Ge", 0.625, 0.875, 0.203], ["Sn", 0.875, 0.625, 0.203], ["Ge", 0.0041, 0.2541, 0.1613], ["Ge", 0.2459, 0.9959, 0.1613], ["Ge", 0.0041, 0.7541, 0.1613], ["Ge", 0.2459, 0.4959, 0.1613], ["Ge", 0.5041, 0.2541, 0.1613], ["Ge", 0.7459, 0.9959, 0.1613], ["Ge", 0.5041, 0.7541, 0.1613], ["Ge", 0.7459, 0.4959, 0.1613], ["Ge", 0.125, 0.125, 0.1223], ["Ge", 0.375, 0.375, 0.1223], ["Ge", 0.125, 0.625, 0.1223], ["Ge", 0.375, 0.875, 0.1223], ["Ge", 0.625, 0.125, 0.1223], ["Ge", 0.875, 0.375, 0.1223], ["Ge", 0.625, 0.625, 0.1223], ["Ge", 0.875, 0.875, 0.1223], ["Ge", 0.9932, 0.0021, 0.0823], ["Ge", 0.2589, 0.249, 0.0825], ["Ge", 1.0, 0.4889, 0.0817], ["Ge", 0.2483, 0.7549, 0.083], ["Ge", 0.5064, 0.9911, 0.0836], ["Ge", 0.7576, 0.2489, 0.0857], ["Ge", 0.4938, 0.5068, 0.0851], ["Ge", 0.7502, 0.7509, 0.0801], ["Ge", 0.1292, 0.3639, 0.0444], ["Sn", 0.3924, 0.1199, 0.0374], ["Ge", 0.1147, 0.8722, 0.0457], ["Sn", 0.3626, 0.6207, 0.0362], ["Ge", 0.6614, 0.414, 0.0587], ["Sn", 0.869, 0.1285, 0.0343], ["Ge", 0.6248, 0.8776, 0.0398], ["Sn", 0.843, 0.5884, 0.0354], ["Ge", 0.0388, 0.2297, 0.999], ["Ge", 0.2226, 0.0057, 0.0033], ["Ge", 0.0514, 0.6978, 0.0067], ["Ge", 0.1983, 0.4993, 0.9975], ["Ge", 0.5668, 0.3314, 0.0056], ["Ge", 0.6805, 0.0597, 0.0006], ["Ge", 0.5154, 0.7443, 0.9996], ["Ge", 0.7092, 0.5392, 0.9743], ["O", 0.8589, 0.4748, 0.5993], ["B", 0.6018, 0.4292, 0.6945], ["B", 0.374, 0.3657, 0.9606], ["B", 0.8347, 0.5192, 0.8384], ["O", 0.5399, 0.6112, 0.527], ["O", 0.6994, 0.0875, 0.953], ["O", 0.6328, 0.516, 0.7682], ["B", 0.2697, 0.5674, 0.682], ["O", 0.7912, 0.1509, 0.7962], ["O", 0.086, 0.4241, 0.9087], ["B", 0.5799, 0.4582, 0.5927], ["B", 0.1049, 0.1483, 0.6594], ["O", 0.2026, 0.1871, 0.6414], ["B", 0.1036, 0.0329, 0.4853], ["O", 0.4739, 0.1224, 0.51], ["O", 0.3275, 0.8167, 0.4334], ["O", 0.3503, 0.2973, 0.616], ["O", 0.9938, 0.7737, 0.9643], ["O", 0.3874, 0.2335, 0.5551], ["O", 0.688, 0.5311, 0.4688], ["B", 0.6015, 0.6266, 0.7779], ["B", 0.6564, 0.0884, 0.5829], ["O", 0.3222, 0.5154, 0.8162], ["O", 0.0522, 0.0045, 0.5821], ["O", 0.6343, 0.0341, 0.6866], ["O", 0.908, 0.3298, 0.4106], ["O", 0.4233, 0.32, 0.9305], ["O", 0.4235, 0.9629, 0.5473], ["B", 0.1429, 0.7232, 0.849], ["O", 0.0619, 0.0444, 0.6475], ["B", 0.7012, 0.5981, 0.6777], ["O", 0.6661, 0.5393, 0.5928], ["B", 0.6911, 0.7925, 0.5544], ["B", 0.2883, 0.2641, 0.6472], ["O", 0.5361, 0.6405, 0.8097], ["B", 0.4269, 0.9248, 0.8523], ["O", 0.8951, 0.96, 0.9815], ["B", 0.7605, 0.2581, 0.8104], ["B", 0.9431, 0.8701, 0.9713], ["B", 0.6617, 0.1396, 0.6738], ["O", 0.6295, 0.7016, 0.8717], ["B", 0.6818, 0.7535, 0.7256], ["O", 0.626, 0.7212, 0.7577], ["O", 0.1648, 0.7915, 0.8797], ["B", 0.4731, 0.112, 0.8827], ["O", 0.8931, 0.3186, 0.714], ["B", 0.6977, 0.9088, 0.617], ["O", 0.4884, 0.9409, 0.4537], ["O", 0.2263, 0.5374, 0.6474], ["O", 0.6428, 0.2051, 0.5867], ["O", 0.5707, 0.4091, 0.5123], ["P", 0.6122, 0.4197, 0.4723], ["O", 0.3544, 0.5013, 0.697], ["O", 0.0356, 0.6754, 0.8449], ["O", 0.5903, 0.3736, 0.6196], ["O", 0.3117, 0.9005, 0.4956], ["O", 0.7094, 0.3862, 0.7011], ["O", 0.4287, 0.4143, 0.8691], ["B", 0.2259, 0.5991, 0.8013], ["O", 0.5047, 0.3648, 0.6998], ["B", 0.6073, 0.2582, 0.6189], ["O", 0.6833, 0.8686, 0.7189], ["B", 0.1623, 0.585, 0.6206], ["O", 0.6759, 0.8313, 0.5894], ["O", 0.3108, 0.92, 0.8586], ["O", 0.0248, 0.4229, 0.5666], ["O", 0.6947, 0.1742, 0.8933], ["O", 0.5252, 0.093, 0.9174], ["O", 0.7681, 0.3597, 0.9074], ["O", 0.2783, 0.4355, 0.9596], ["O", 0.0812, 0.8553, 0.6268], ["P", 0.3562, 0.5168, 0.8569], ["B", 0.1557, 0.5667, 0.4451], ["P", 0.528, 0.7037, 0.848], ["B", 0.1955, 0.4171, 0.8949], ["O", 0.4225, 0.6319, 0.8667], ["O", 0.7313, 0.7177, 0.4475], ["O", 0.1838, 0.1176, 0.4933], ["O", 0.4797, 0.8251, 0.8384], ["O", 0.0147, 0.2968, 0.9552], ["B", 0.7855, 0.2977, 0.6999], ["B", 0.2371, 0.2038, 0.4733], ["B", 0.3191, 0.9385, 0.5326], ["O", 0.2551, 0.5649, 0.4665], ["O", 0.5978, 0.5409, 0.682], ["B", 0.9941, 0.2609, 0.7091], ["O", 0.1873, 0.0918, 0.7117], ["O", 0.1932, 0.5494, 0.5837], ["O", 0.4881, 0.0217, 0.8575], ["O", 0.5048, 0.4317, 0.448], ["O", 0.0786, 0.9982, 0.4503], ["B", 0.0669, 0.971, 0.6188], ["B", 0.7493, 0.2723, 0.8827], ["O", 0.0644, 0.4909, 0.9709], ["O", 0.9309, 0.7732, 0.5915], ["O", 0.9401, 0.6043, 0.5543], ["O", 0.6345, 0.4052, 0.9686], ["O", 0.4882, 0.4618, 0.5697], ["B", 0.936, 0.5042, 0.5734], ["O", 0.2374, 0.6652, 0.6992], ["O", 0.3461, 0.4099, 0.4021], ["B", 0.1097, 0.9776, 0.5505], ["B", 0.2756, 0.5123, 0.4997], ["B", 0.3474, 0.8631, 0.9496], ["B", 0.3224, 0.2915, 0.5798], ["O", 0.4589, 0.7466, 0.4846], ["O", 0.0806, 0.4771, 0.4437], ["O", 0.8585, 0.5176, 0.8751], ["P", 0.1513, 0.1424, 0.7477], ["O", 0.1337, 0.663, 0.4238], ["O", 0.4164, 0.3431, 0.9967], ["O", 0.6863, 0.3162, 0.46], ["B", 0.0265, 0.5838, 0.8205], ["O", 0.0567, 0.9821, 0.5164], ["O", 0.2545, 0.3185, 0.8921], ["O", 0.0628, 0.247, 0.7407], ["O", 0.9286, 0.0473, 0.7534], ["B", 0.0277, 0.7611, 0.6136], ["O", 0.5591, 0.1686, 0.0094], ["B", 0.6734, 0.9243, 0.6856], ["P", 0.1529, 0.4488, 0.5592], ["O", 0.4167, 0.2077, 0.8737], ["O", 0.71, 0.3343, 0.7864], ["O", 0.1356, 0.1183, 0.9853], ["B", 0.3933, 0.3916, 0.6917], ["B", 0.4895, 0.4994, 0.5317], ["O", 0.245, 0.5219, 0.8818], ["O", 0.7965, 0.5448, 0.9351], ["O", 0.7248, 0.4989, 0.8261], ["B", 0.5048, 0.0422, 0.5365], ["O", 0.2548, 0.6199, 0.7631], ["O", 0.9186, 0.5391, 0.813], ["B", 0.638, 0.1198, 0.922], ["B", 0.7627, 0.529, 0.6144], ["O", 0.6055, 0.8023, 0.5278], ["O", 0.7361, 0.6796, 0.7019], ["O", 0.7912, 0.7377, 0.5442], ["O", 0.7834, 0.2819, 0.8463], ["O", 0.7613, 0.1906, 0.6864], ["O", 0.6108, 0.5988, 0.4105], ["B", 0.8609, 0.0982, 0.7737], ["O", 0.3734, 0.4921, 0.5169], ["O", 0.7041, 0.8708, 0.6526], ["O", 0.7129, 0.025, 0.6093], ["B", 0.8043, 0.4724, 0.9049], ["O", 0.2545, 0.9233, 0.9633], ["O", 0.3394, 0.8237, 0.9143], ["O", 0.7748, 0.5731, 0.6487], ["B", 0.3791, 0.3105, 0.8922], ["O", 0.2289, 0.7011, 0.8243], ["O", 0.6072, 0.6535, 0.9725], ["O", 0.1955, 0.2376, 0.44], ["O", 0.4702, 0.8381, 0.6826], ["O", 0.1181, 0.5383, 0.803], ["B", 0.0557, 0.4031, 0.9447], ["O", 0.2152, 0.3365, 0.5677], ["O", 0.5885, 0.1954, 0.6502], ["O", 0.3451, 0.7892, 0.738], ["B", 0.2677, 0.8448, 0.8842], ["B", 0.5375, 0.7175, 0.5142], ["O", 0.4461, 0.8454, 0.9701], ["O", 0.3306, 0.2545, 0.4902], ["B", 0.4075, 0.8189, 0.7092], ["P", 0.3998, 0.8517, 0.4665], ["O", 0.8781, 0.8879, 0.4245], ["O", 0.0704, 0.6546, 0.6232], ["O", 0.3174, 0.307, 0.6808], ["B", 0.3959, 0.2067, 0.518], ["O", 0.2239, 0.9448, 0.5539], ["B", 0.8857, 0.7067, 0.5638], ["O", 0.5973, 0.1289, 0.4268], ["O", 0.0287, 0.2249, 0.6753], ["B", 0.276, 0.6891, 0.7354], ["B", 0.6897, 0.4493, 0.7938], ["O", 0.1694, 0.4828, 0.5186], ["B", 0.6735, 0.6166, 0.4413], ["O", 0.6095, 0.0349, 0.5527]]}, "definitions": "The barrier for holes is the channel's valence edge less the insulator's, and that for electrons is the insulator's conduction edge less the channel's. By our own rule, the glass's valence edge passes over one filled level for every 20 anions, which in oxides usually puts it 0.2 to 0.7 eV under the highest, and with nitrogen can put it further. Its conduction edge passes over up to as many empty levels that are spread over fewer than ten atoms.", "notes_on_the_results": {"caveats": ["The channel has next to no gap in this calculation, and any that the real one has would lower the barrier for electrons."]}, "run_times": ["r²SCAN and HSE06 on the channel's crystal in our DFT code (8 atoms): 55 s on 16 vCPUs (Intel Xeon).", "melt, quench and vibrations of the glass with PET-MAD, 6 runs (130 atoms): 2,866 to 3,003 s each on 4 vCPUs (AMD EPYC).", "r²SCAN relaxation of the glass in our DFT code, with no result: 2,467 s on 16 vCPUs (Intel Xeon).", "r²SCAN relaxation of the glass in our DFT code, 5 runs (130 atoms): 525 to 730 s each on 16 vCPUs (AMD EPYC, Intel Xeon).", "levels of the glass in our DFT code, once with HSE06 and twice with dielectric-dependent PBE0, 5 runs (130 atoms): 299 to 601 s each on 16 vCPUs (AMD EPYC, Intel Xeon).", "melt and quench of the insulator on the channel with PET-MAD, 10 runs (265 atoms): 788 to 1,623 s each on 16 vCPUs (AMD EPYC, Intel Xeon).", "r²SCAN relaxation of the stack in our DFT code, 10 runs (265 atoms): 367 to 984 s each on 16 vCPUs (AMD EPYC, Intel Xeon)."]}